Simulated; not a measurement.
{"formula": "(NH4)2S5", "space_group": "P2_1/c", "property": "Bader charges", "method": {"name": "r²SCAN+rVV10, with Bader's analysis of the density", "program": "our DFT code", "known_error": "In our tests on over 100 crystals, our DFT code's and VASP's mean charges of an element differed by 0.01 e in the median, and by about 0.3 e at most, in perchlorates, where our DFT code's match a calculation with all the electrons."}, "notes": ["Sites are numbered by element in the order of the structure's list, and are given only where an element's atoms differ by 0.05 e or more.", "A Bader charge is not an oxidation state: in a salt it's usually smaller, and in an alloy it also counts how the atoms share the space.", "Our own script averages the atoms' charges, and gives any maximum of the density on a bond between two like atoms of a non-metal or metalloid to those atoms.", "The remaining notes are on the crystal's structure and ground state.", "In a crystal of molecules, the gap in r²SCAN+rVV10 was typically 35 to 45% narrower than by G₀W₀ in our tests."], "values": {"mean_charges_e": {"N": -1.18, "H": 0.48, "S": -0.29}, "charges_of_unlike_sites_e": {"S1": -0.56, "S2": -0.08, "S3": -0.59, "S4": -0.1, "S5": -0.12}, "mean_basin_volumes_Å3": {"N": 15.8, "H": 3.0, "S": 27.2}}, "structure": {"cell": {"a": 5.317, "b": 16.006, "c": 9.31, "beta": 105.01}, "sites": [["N", "4e", 0.1462, 0.026, 0.2162], ["N", "4e", 0.2444, 0.1664, 0.5914], ["H", "4e", 0.022, 0.045, 0.2788], ["H", "4e", 0.0812, 0.5315, 0.6712], ["H", "4e", 0.0864, 0.1289, 0.5376], ["H", "4e", 0.1396, 0.0686, 0.131], ["H", "4e", 0.2259, 0.2252, 0.5429], ["H", "4e", 0.2397, 0.1706, 0.7021], ["H", "4e", 0.3351, 0.023, 0.2834], ["H", "4e", 0.4144, 0.1394, 0.5825], ["S", "4e", 0.1755, 0.1459, 0.9291], ["S", "4e", 0.2451, 0.6977, 0.3526], ["S", "4e", 0.2736, 0.5683, 0.073], ["S", "4e", 0.3898, 0.6825, 0.1702], ["S", "4e", 0.4377, 0.6113, 0.5098]], "relaxed_in": "r²SCAN+rVV10", "starting_structure": "a measured one from the Crystallography Open Database"}, "ground_state": {"method": "r²SCAN+rVV10", "program": "our DFT code", "energy_above_hull_meV_per_atom": 0, "magnetic_order": "none"}, "run_times": {"this_property": ["Our DFT code, r²SCAN+rVV10 single point with Bader charges (60 atoms, 56 k-points): 18 s on 16 vCPUs (AMD EPYC)."]}}